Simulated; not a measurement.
{"material": "amorphous Si₁₉Sb₆Te₅₁.₈Se₂₃.₂", "family": "chalcogenide glasses", "design": {"Ge": 0, "As": 0, "Sb": 6, "Si": 19, "Ga": 0, "chalcogens": {"Te": 69, "Se": 31}}, "nominal_atomic_percent": {"Si": 19, "Sb": 6, "Te": 51.75, "Se": 23.25}, "method": "One small cell of this glass, which a learned potential quenched from the melt. r²SCAN-D3 in the DFT code relaxed the atoms without spin, in a cell whose volume the potential had set, and HSE06 was run on the result. A gap lies between a cell's highest filled and lowest empty levels at Γ. The gap without tail states leaves about four orbitals per hundred atoms out of each band. The formation energy is from the elements' crystals, with no correction. The quench is many orders of magnitude faster than any real melt's, and the glass has no hydrogen or pores, so a deposited film may be denser or lighter. This composition may crystallise or unmix when it is really melted. In tests r²SCAN-D3 lowered the potential's resting cells by 20 to 75 meV/atom, so the potential's structures are approximate. No glass with Sb and without Ge was compared with measurements. In such selenides this potential has given Sb four Se at 2.72 Å, where measured Ge–Ga–Sb–Se glasses have three at 2.58 Å, so this network may be its artefact.", "check_against_measurements": "None of these values has been checked against measurements.", "atoms_in_the_cell": {"Sb": 6, "Se": 19, "Si": 15, "Te": 42}, "shows_crystalline_order": false, "formation_energy_ev_per_atom": -0.089, "r2scan_gap_ev": 0.478, "r2scan_gap_without_tail_states_ev": 1.168, "hse06_gap_ev": 0.74, "hse06_gap_without_tail_states_ev": 1.529, "relaxation": {"converged": true, "steps": 15, "energy_change_ev": -2.19, "largest_force_left_ev_per_angstrom": 0.05}, "structure_from_the_learned_potential": {"cubic_cell_side_angstrom": 14.286, "positions_angstrom": {"Sb": [[10.751, 12.966, 12.778], [4.77, 4.162, 12.581], [10.099, 13.298, 6.414], [7.469, 14.254, 0.68], [0.782, 4.018, 9.34], [10.244, 6.435, 0.983]], "Se": [[1.798, 0.175, 13.003], [0.548, 12.749, 10.19], [2.314, 12.124, 5.653], [3.908, 0.381, 10.046], [3.251, 7.863, 13.335], [0.143, 1.732, 8.222], [13.965, 12.482, 2.827], [14.029, 2.0, 4.433], [5.068, 0.393, 13.9], [8.695, 5.393, 9.273], [13.141, 12.271, 13.557], [6.35, 13.978, 7.433], [11.161, 11.785, 10.457], [3.033, 1.744, 5.717], [6.812, 2.408, 10.002], [1.18, 7.313, 10.489], [5.853, 4.421, 6.99], [3.263, 12.569, 2.017], [2.597, 2.012, 1.934]], "Si": [[2.532, 13.251, 11.205], [6.596, 4.519, 9.143], [12.817, 11.428, 4.517], [1.527, 6.549, 12.653], [7.709, 1.421, 8.126], [10.697, 2.477, 0.707], [14.11, 13.734, 12.133], [3.147, 10.073, 5.076], [13.165, 7.15, 10.361], [4.194, 0.376, 1.712], [5.616, 13.228, 9.482], [0.967, 2.582, 6.282], [8.978, 11.304, 10.064], [1.739, 13.076, 3.65], [1.788, 1.129, 3.897]], "Te": [[4.718, 10.878, 9.296], [1.042, 5.065, 6.71], [12.45, 1.34, 11.683], [11.502, 7.503, 4.344], [7.842, 2.961, 6.109], [13.01, 2.803, 14.017], [5.622, 9.818, 5.56], [2.196, 8.607, 6.919], [6.998, 5.962, 3.82], [6.097, 4.004, 2.113], [6.496, 12.508, 4.301], [7.125, 11.612, 1.757], [4.886, 5.894, 10.364], [11.482, 6.335, 6.835], [8.86, 2.706, 13.264], [12.372, 8.461, 8.352], [0.705, 5.248, 2.022], [10.059, 1.246, 4.318], [1.934, 4.042, 12.682], [2.49, 6.594, 3.56], [6.274, 0.992, 3.153], [10.088, 0.826, 8.637], [13.854, 7.03, 14.227], [9.376, 10.529, 13.885], [12.135, 8.362, 12.316], [3.731, 11.137, 11.847], [10.679, 0.138, 1.773], [7.519, 13.106, 11.174], [13.764, 9.078, 4.677], [10.353, 4.099, 2.606], [8.776, 10.889, 7.587], [4.787, 6.09, 0.344], [8.445, 9.003, 11.043], [12.826, 12.672, 6.691], [8.819, 5.474, 13.011], [11.405, 9.933, 1.397], [12.451, 4.749, 10.112], [7.992, 7.825, 2.084], [10.425, 11.235, 3.712], [8.032, 7.799, 8.548], [2.728, 9.251, 2.718], [4.727, 7.576, 7.209]]}}, "structure_relaxed_by_dft": {"cubic_cell_side_angstrom": 14.286, "positions_angstrom": {"Sb": [[10.621, 12.852, 12.718], [4.676, 4.119, 12.685], [10.178, 13.304, 6.204], [7.299, 0.13, 0.735], [1.218, 4.16, 9.451], [10.632, 6.541, 0.996]], "Se": [[1.585, 0.077, 13.089], [0.534, 12.706, 10.19], [2.113, 11.902, 5.565], [3.915, 0.451, 10.212], [3.423, 7.924, 13.056], [0.695, 1.719, 8.544], [13.884, 12.549, 2.694], [14.168, 1.866, 4.842], [4.842, 0.522, 13.878], [8.566, 5.38, 9.082], [12.96, 12.173, 13.544], [6.225, 14.02, 7.537], [10.993, 11.758, 10.408], [3.283, 1.449, 5.711], [7.107, 2.4, 10.054], [1.178, 7.352, 10.462], [5.522, 4.045, 7.087], [3.214, 12.581, 1.982], [2.311, 1.948, 2.01]], "Si": [[2.482, 13.284, 11.278], [6.509, 4.407, 9.088], [12.698, 11.429, 4.354], [1.534, 6.694, 12.662], [7.721, 1.379, 8.086], [10.569, 2.594, 0.819], [13.956, 13.623, 12.108], [3.346, 10.062, 4.963], [13.173, 7.061, 10.241], [3.971, 0.438, 1.641], [5.503, 13.21, 9.557], [1.356, 2.438, 6.512], [8.816, 11.218, 9.987], [1.643, 12.983, 3.605], [1.801, 0.992, 4.043]], "Te": [[4.467, 10.937, 9.243], [1.512, 4.905, 6.714], [12.422, 1.295, 11.554], [11.166, 7.746, 4.609], [7.655, 2.902, 6.073], [12.801, 2.656, 13.924], [5.698, 10.222, 5.886], [2.385, 8.179, 6.388], [7.102, 5.602, 3.717], [5.346, 3.991, 2.293], [6.574, 12.703, 4.416], [7.097, 11.795, 1.835], [4.747, 5.687, 10.349], [11.953, 6.161, 6.683], [8.578, 3.126, 13.672], [12.313, 8.384, 8.294], [0.556, 5.641, 2.56], [10.365, 1.52, 4.682], [1.854, 4.195, 12.992], [2.741, 6.576, 3.719], [6.047, 1.177, 3.132], [10.139, 0.787, 8.418], [13.816, 7.267, 14.143], [9.227, 10.538, 13.819], [12.037, 8.227, 12.132], [3.73, 11.217, 11.903], [10.248, 0.415, 2.101], [7.439, 13.043, 11.201], [13.516, 9.053, 3.92], [11.076, 4.287, 2.602], [8.662, 10.966, 7.567], [4.897, 6.31, 0.162], [8.261, 8.894, 10.872], [12.85, 12.483, 6.628], [9.797, 5.516, 12.813], [11.115, 9.891, 1.438], [12.723, 4.636, 9.86], [8.152, 7.495, 2.117], [10.234, 11.433, 3.731], [8.185, 7.829, 8.261], [3.112, 9.171, 2.611], [5.065, 7.721, 7.319]]}}, "run_times": ["a learned potential's quench at 0.5 K/ps in LAMMPS, 4 melts to a run, 4 runs (400 atoms): 5,514 to 6,146 s each on 4 vCPUs (AMD EPYC).", "a learned potential's quench of 6 small cells in LAMMPS (77 atoms): 187 s on 4 vCPUs (AMD EPYC).", "r²SCAN-D3 relaxation, 6 runs (77 to 82 atoms): 105 to 981 s each on 16 vCPUs (AMD EPYC, Intel Xeon).", "r²SCAN-D3 single point, 6 runs (77 to 82 atoms): 13 to 35 s each on 16 vCPUs (AMD EPYC, Intel Xeon).", "HSE06 single point, 6 runs (77 to 82 atoms): 43 to 91 s each on 16 vCPUs (Intel Xeon)."]}